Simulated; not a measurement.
{"formula": "Mn7(HPO4)4(PO4)2", "space_group": "P-1", "property": "magnetic ground state among collinear orders", "method": {"name": "r²SCAN+U (U = 1.7 eV on Mn)", "program": "dft", "known_error": "On oxides and halides with a U in our tests, it told rightly whether a magnet has a net moment or is an antiferromagnet in 158 of 184, missed measured ordered moments by 0.3 μB on average, and gave an order to 10 of 11 that really have none. Its competing phases and elements may have used one too. Put on one zero, their energies agreed within 0.13 meV per atom in nine of ten, but about one magnetic run in fifty ended in another state."}, "notes": ["The moments are spins alone, and a site's is that within a sphere whose radius is about 0.4 of its atom's shortest bond.", "A label such as Mn1 counts that element's sites, in the structure's order.", "In our tests on oxides of divalent Mn or Ni, the gap in r²SCAN with a U was mostly too narrow, by up to 1.8 eV."], "caution": "Some of these results are doubtful; see the notes after them.", "values": {"magnetic_order": "ferrimagnetic", "kind_of_order_is_decided_in_this_method": false, "net_moment_μB_per_formula_unit": 5.0, "magnetisation_T": 0.13, "site_moments_μB": {"Mn1": -4.3, "Mn2": -4.26, "Mn3": 4.2, "Mn4": 4.27, "O2": -0.04, "O4": 0.04, "O9": 0.04, "O11": 0.03}, "list_of_orders": [{"order": "spins opposed in all of the Mn4–Mn4 pairs at 3.19 Å, all of the Mn2–Mn3 pairs at 3.29 Å, all of the Mn3–Mn4 pairs at 3.31 Å and all of the Mn2–Mn2 pairs at 3.33 Å", "energy_meV_per_magnetic_atom": -5.2}, {"order": "spins opposed in all of the Mn4–Mn4 pairs at 3.19 Å, all of the Mn2–Mn3 pairs at 3.29 Å, all of the Mn3–Mn4 pairs at 3.31 Å and none of the Mn2–Mn2 pairs at 3.33 Å", "energy_meV_per_magnetic_atom": -5.1}, {"order": "the ground state's order (spins opposed in none of the Mn4–Mn4 pairs at 3.19 Å, all of the Mn2–Mn3 pairs at 3.29 Å, none of the Mn3–Mn4 pairs at 3.31 Å and none of the Mn2–Mn2 pairs at 3.33 Å)", "energy_meV_per_magnetic_atom": -4.8}, {"order": "parallel spins", "energy_meV_per_magnetic_atom": 0}]}, "structure": {"cell": {"a": 6.622, "b": 8.063, "c": 9.748, "alpha": 104.17, "beta": 109.74, "gamma": 101.02}, "sites": [["Mn", "1a", 0, 0, 0], ["Mn", "2i", 0.0514, 0.7149, 0.513], ["Mn", "2i", 0.2815, 0.8163, 0.2821], ["Mn", "2i", 0.3876, 0.454, 0.113], ["H", "2i", 0.1808, 0.8749, 0.8099], ["H", "2i", 0.3703, 0.4217, 0.5548], ["P", "2i", 0.0828, 0.5792, 0.8259], ["P", "2i", 0.2296, 0.1419, 0.7808], ["P", "2i", 0.4157, 0.2336, 0.3759], ["O", "2i", 0.0228, 0.1655, 0.665], ["O", "2i", 0.0481, 0.5445, 0.6554], ["O", "2i", 0.1062, 0.7784, 0.9014], ["O", "2i", 0.1245, 0.5401, 0.1677], ["O", "2i", 0.2105, 0.9339, 0.7322], ["O", "2i", 0.2249, 0.185, 0.9423], ["O", "2i", 0.262, 0.0618, 0.2427], ["O", "2i", 0.2803, 0.2979, 0.476], ["O", "2i", 0.2961, 0.5346, 0.9098], ["O", "2i", 0.3849, 0.8028, 0.512], ["O", "2i", 0.4469, 0.2384, 0.7753], ["O", "2i", 0.4905, 0.3861, 0.3212]], "relaxed_in": "r²SCAN+U (U = 1.7 eV on Mn)", "starting_structure": "a measured one from the Crystallography Open Database"}, "ground_state": {"method": "r²SCAN+U", "program": "dft", "energy_above_hull_meV_per_atom": 0}, "notes_on_the_results": {"notes": ["By their coarse meshes of k-points, the list's energies can be several meV off.", "The magnetic order is undecided, since the lowest states are too close to rank with confidence. One of them has opposed spins and no net moment, and the values are for another. Spins are parallel out to 3.19 Å, and opposed in all of the Mn2–Mn3 pairs at 3.29 Å and in none of the Mn3–Mn4 pairs at 3.31 Å.", "No state is clearly lower than this one, of those found from 49 collinear starts. The list's distances and energies, per Mn, are from rougher runs with fewer k-points, on the structure relaxed from parallel spins. With the full k-points, and relaxed only where that promised a gain, this state lies 4.8 meV per Mn below parallel spins. Relaxing this order promised next to no gain, so its structure is the one to which the parallel start relaxed. The gap depends on the order: in r²SCAN+U and on the same k-points, another state, with opposed spins and no net moment, has a gap that is 0.19 eV wider. The list leaves out further states, from −4.6 up."]}}